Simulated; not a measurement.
{"material": "amorphous Si₆₀H₃₁C₉ at 2.313 g/cm³", "family": "covalent amorphous films", "design": {"base": "Si", "second": "H", "second_percent": 31, "third": "C", "third_percent": 9, "fourth": null, "fourth_percent": 0, "packing": 105}, "nominal_atomic_percent": {"C": 9.0, "H": 31.0, "Si": 60.0}, "method": "One cell of this glass, which learned potentials quenched from the melt and DFT then relaxed. One cell's values scatter about the glass's. Springs hindered gas molecules from forming while it was hot, and where there is Si they also hinder any O from bonding to C or H. The density is an input. So fast a quench leaves far more dangling bonds than a real film has, and the composition may really crystallise or unmix. VASP then calculated the cells in r²SCAN+rVV10 at one k-point, without spin. A cell counts as relaxed if no force is over 0.15 eV/Å. A learned potential proposes how the ions follow a strain or a field, and directions in which it slides are pinned. That can leave one cell's modulus a fifth too high. The moduli are Voigt's averages, an upper bound. Neighbours are counted within 0.4 Å of the sum of their covalent radii but not across four-membered rings, and their means are over the atoms other than hydrogen. The mean bond length averages each kind of bond's median, and leaves out bonds to hydrogen. The formation energy is from the elements' crystals and molecules, whose runs had their own cutoff and k-meshes, with no correction. The electrons' responses are plain r²SCAN's. The spectrum is of independent electrons on a finer mesh, with the empty bands raised by HSE06's shift. The index is at 633 nm, from ε∞ in a finite field, with that spectrum's dispersion. A defect's absorption can pull a cell's index below √ε∞.", "check_against_measurements": {"summary": "Against measurements on deposited films, at their measured densities, this method's mean error, and its root-mean-square error in a change, were: Young's modulus 15% high and 31% (9 cases, and 4 with no value); index 31% high and 76% (10 cases, and 7 with no value); dielectric constant κ 4% low and 23% (13 cases, and 1 with no value). Over amorphous materials of all sorts, they were 1% high and 2% for 50 bond lengths, and 1% high and 13% for 53 coordination numbers. The index did no better than predicting no change. No formation energy or thermal conductivity was compared.", "properties": {"Young's modulus": {"bar": "missed, with an error in a change of 31%, against a bar of 22% and 143% for predicting no change", "least_change_taken_as_resolved": "37%"}, "dielectric constant κ": {"bar": "missed, with an error in a change of 23%, against a bar of 15% and 40% for predicting no change", "least_change_taken_as_resolved": "27%"}, "mean bond length": {"bar": "missed, with an error in a change of 2.7% among films, against a bar of 2% and 22% for predicting no change", "least_change_taken_as_resolved": "4%"}, "mean coordination number": {"bar": "missed, with an error in a change of 13% (15% among films), against a bar of 10% and 69% for predicting no change", "least_change_taken_as_resolved": "17%"}}, "failed": {"refractive index": "an error in a change of 76%, against a bar of 3.5% and 18% for predicting no change"}}, "caution": "Some of these results are doubtful; see the notes after them.", "atoms_in_the_cell": {"C": 12, "H": 40, "Si": 78}, "density_g_per_cm3": 2.313, "youngs_modulus_gpa": 95.233, "mean_coordination": 4.011, "mean_bond_length_angstrom": 2.268, "formation_energy_ev_per_atom": 0.185, "pressure_gpa": 7.607, "bulk_modulus_gpa": 83.56, "shear_modulus_gpa": 36.347, "failures": [], "structure_from_the_learned_potential": {"cubic_cell_side_angstrom": 11.947, "positions_angstrom": {"C": [[0.241, 8.085, 10.311], [2.292, 1.261, 10.034], [0.427, 2.031, 0.599], [2.583, 0.108, 1.251], [2.247, 5.702, 1.916], [4.531, 3.51, 10.094], [10.654, 9.426, 1.294], [10.462, 5.992, 0.464], [1.854, 10.94, 1.529], [3.442, 2.942, 1.336], [11.258, 4.696, 0.604], [1.409, 4.326, 10.658]], "H": [[10.002, 2.897, 11.73], [4.292, 2.388, 0.941], [1.207, 7.705, 9.991], [4.205, 2.54, 10.435], [3.723, 11.146, 10.782], [10.962, 5.881, 9.793], [11.061, 6.829, 0.806], [10.844, 8.692, 2.074], [2.016, 3.858, 9.899], [5.093, 2.503, 7.726], [0.23, 4.925, 1.144], [11.459, 7.88, 9.534], [10.732, 4.029, 1.283], [3.276, 3.761, 0.654], [0.948, 11.045, 2.129], [11.903, 7.586, 11.219], [2.054, 4.522, 11.507], [2.443, 1.65, 11.036], [0.274, 9.159, 10.487], [2.412, 5.744, 0.841], [0.367, 1.076, 0.069], [1.424, 6.377, 2.123], [4.78, 10.556, 0.665], [5.602, 3.56, 10.292], [1.153, 8.37, 0.755], [10.335, 8.914, 0.389], [1.088, 5.296, 10.289], [3.757, 3.355, 2.293], [4.061, 4.275, 10.692], [11.542, 1.979, 1.31], [9.416, 4.539, 10.706], [10.129, 6.233, 11.408], [2.992, 6.059, 10.237], [9.29, 8.127, 10.91], [1.951, 4.699, 2.216], [1.133, 8.215, 2.611], [7.252, 0.055, 2.462], [11.574, 9.954, 1.063], [3.26, 0.947, 9.636], [1.954, 2.063, 9.392]], "Si": [[8.873, 5.454, 5.142], [1.121, 8.113, 4.083], [6.875, 2.839, 3.204], [9.723, 0.193, 3.513], [4.126, 11.825, 0.269], [2.586, 10.035, 10.588], [7.093, 3.12, 11.834], [9.339, 10.684, 1.694], [7.383, 9.423, 1.862], [8.87, 5.497, 7.632], [1.233, 2.05, 3.827], [10.89, 2.956, 5.975], [4.598, 11.77, 3.612], [6.87, 5.107, 0.949], [8.602, 8.487, 9.638], [9.336, 8.984, 4.57], [8.702, 2.706, 8.578], [11.179, 7.167, 6.854], [3.792, 6.305, 2.764], [6.074, 0.939, 2.223], [11.188, 0.697, 6.471], [1.985, 1.828, 1.637], [5.495, 9.789, 8.287], [2.299, 9.282, 0.802], [4.69, 3.721, 4.912], [11.07, 5.459, 8.384], [8.927, 7.568, 6.372], [6.7, 9.692, 10.225], [9.117, 2.355, 2.855], [0.081, 3.427, 7.912], [9.136, 11.589, 7.167], [2.81, 2.475, 5.51], [5.976, 1.117, 11.84], [9.029, 2.137, 0.588], [8.325, 11.056, 5.071], [11.895, 3.41, 11.339], [0.044, 9.485, 7.207], [6.855, 8.822, 6.707], [2.575, 11.384, 4.744], [4.208, 8.332, 1.677], [6.214, 0.151, 5.291], [5.138, 8.997, 5.192], [6.924, 6.209, 4.249], [3.82, 5.928, 5.082], [2.088, 8.312, 7.338], [1.078, 11.679, 7.565], [2.134, 6.082, 6.617], [9.013, 5.89, 1.663], [11.94, 0.028, 4.371], [4.41, 3.705, 8.265], [5.644, 4.857, 2.879], [6.095, 6.558, 11.288], [6.026, 8.634, 0.193], [9.883, 4.474, 3.308], [11.56, 9.663, 4.865], [4.248, 6.731, 9.851], [8.094, 4.27, 10.107], [5.473, 5.772, 8.101], [2.831, 9.135, 5.293], [3.601, 8.756, 9.002], [3.134, 0.487, 6.707], [7.417, 6.354, 9.299], [7.44, 0.764, 8.442], [2.287, 3.881, 7.291], [6.628, 2.495, 5.449], [8.264, 7.657, 2.981], [5.681, 6.83, 6.06], [10.874, 11.845, 10.032], [5.39, 11.932, 7.438], [7.405, 11.807, 10.568], [8.612, 3.413, 6.354], [10.116, 10.053, 8.585], [11.932, 4.026, 4.174], [5.427, 9.696, 3.061], [10.853, 2.232, 9.493], [9.346, 0.018, 11.75], [1.197, 11.716, 9.85], [0.412, 6.154, 5.102]]}}, "structure_relaxed_by_dft": {"cubic_cell_side_angstrom": 11.947, "positions_angstrom": {"C": [[0.37, 8.096, 10.439], [2.328, 1.359, 10.098], [0.38, 2.151, 0.686], [2.57, 0.107, 1.169], [2.301, 5.786, 1.698], [4.445, 3.432, 10.11], [10.792, 9.409, 1.306], [10.337, 6.094, 0.473], [1.909, 10.928, 1.539], [3.44, 2.91, 1.308], [11.495, 5.111, 0.458], [1.34, 4.328, 10.531]], "H": [[9.966, 3.284, 0.32], [4.102, 2.44, 0.58], [1.353, 7.632, 10.529], [4.684, 2.388, 10.307], [3.889, 11.129, 10.685], [11.097, 6.545, 9.178], [10.745, 7.052, 0.799], [11.042, 8.692, 2.093], [1.892, 3.808, 9.765], [4.921, 2.537, 7.653], [0.422, 5.693, 0.164], [0.072, 8.104, 9.399], [11.706, 4.802, 1.491], [3.228, 3.9, 0.93], [1.028, 11.016, 2.185], [11.602, 7.525, 11.024], [2.043, 4.609, 11.313], [2.445, 1.828, 11.07], [0.37, 9.12, 10.815], [2.552, 5.765, 0.634], [0.187, 1.189, 0.191], [1.526, 6.541, 1.825], [4.875, 10.568, 0.719], [5.33, 4.014, 10.376], [1.344, 8.303, 0.718], [10.467, 8.872, 0.411], [0.965, 5.261, 10.1], [4.002, 3.018, 2.242], [3.637, 3.736, 10.758], [11.56, 2.206, 1.474], [9.142, 4.774, 10.695], [9.9, 6.266, 11.434], [2.945, 6.177, 10.487], [9.387, 7.622, 10.241], [1.879, 4.83, 2.006], [1.395, 8.463, 2.603], [7.186, 11.9, 2.499], [11.686, 9.967, 1.031], [3.311, 1.101, 9.696], [1.899, 2.087, 9.411]], "Si": [[8.964, 5.12, 5.071], [1.298, 8.122, 4.037], [6.836, 2.811, 3.26], [9.639, 11.869, 3.664], [4.155, 11.775, 0.237], [2.693, 10.048, 10.578], [7.077, 3.071, 11.925], [9.418, 10.605, 1.73], [7.54, 9.28, 2.037], [8.615, 5.682, 7.553], [1.175, 1.856, 3.812], [10.805, 2.953, 5.956], [4.678, 11.65, 3.803], [6.875, 5.112, 0.974], [8.781, 8.602, 9.304], [9.677, 8.393, 5.064], [8.697, 2.601, 8.711], [10.738, 6.451, 5.819], [3.819, 6.281, 2.661], [6.02, 0.877, 2.318], [11.193, 0.753, 6.529], [1.969, 1.82, 1.628], [5.513, 9.914, 8.407], [2.434, 9.285, 0.815], [4.457, 3.596, 4.752], [10.856, 5.664, 8.03], [8.449, 7.941, 7.019], [6.878, 9.641, 10.246], [8.988, 2.04, 2.992], [11.792, 3.551, 7.936], [9.191, 11.669, 7.271], [2.644, 2.365, 5.554], [6.017, 1.067, 11.927], [9.056, 2.187, 0.72], [8.115, 11.066, 5.342], [11.845, 3.52, 11.411], [0.209, 9.608, 7.257], [6.78, 9.454, 6.543], [2.587, 11.286, 4.79], [4.356, 8.352, 1.677], [6.163, 0.371, 5.492], [5.127, 8.68, 5.241], [7.017, 6.087, 4.355], [3.636, 5.748, 4.937], [2.051, 8.201, 7.382], [1.089, 11.736, 7.658], [2.034, 6.011, 6.575], [9.018, 5.734, 1.745], [11.851, 11.862, 4.463], [4.158, 3.64, 8.287], [5.683, 4.86, 2.894], [6.194, 6.538, 11.247], [6.251, 8.573, 0.248], [9.862, 4.119, 3.209], [11.666, 9.562, 4.974], [4.223, 6.711, 9.956], [7.928, 4.136, 10.12], [5.085, 5.703, 8.024], [2.895, 9.085, 5.398], [3.648, 8.708, 8.979], [3.111, 0.429, 6.749], [7.021, 5.972, 9.167], [7.453, 0.712, 8.576], [2.051, 3.808, 7.266], [6.468, 2.667, 5.509], [8.44, 7.524, 3.221], [5.486, 6.574, 5.949], [10.994, 11.907, 10.13], [5.301, 0.132, 7.637], [7.517, 11.77, 10.706], [8.473, 3.358, 6.535], [10.316, 10.19, 8.636], [0.013, 3.844, 4.066], [5.555, 9.597, 3.204], [10.821, 2.285, 9.62], [9.474, 0.084, 11.855], [1.297, 11.771, 9.95], [0.708, 5.98, 4.695]]}}, "notes_on_the_results": {"known_limit": "A later test found that the cells of amorphous Si₆₀H₃₁C₉ at 2.313 g/cm³ (a packing of 105) have partly unmixed. On average, Si is 94% of the atoms in a cell's richer half and 39% in the other, where a random mix would give about 67% and 53%. The means over the cells may therefore depend on their size, and needn't be a uniform film's. "}, "run_times": ["melt and quenches on learned NEPs in LAMMPS, and an anneal on PET-MAD-S 1.6, 6 runs (128 to 130 atoms): 6,577 to 6,956 s each on 4 vCPUs (AMD EPYC).", "r²SCAN+rVV10 relaxation in VASP, 6 runs (128 to 130 atoms): 428 to 1,725 s each on 16 vCPUs (AMD EPYC, Intel Xeon).", "r²SCAN response to a field in VASP, 2 runs (129 to 130 atoms): 2,875 to 3,075 s each on 16 vCPUs (AMD EPYC).", "r²SCAN+rVV10 force constants in VASP, 2 runs (129 to 130 atoms): 838 to 1,275 s each on 16 vCPUs (AMD EPYC).", "r²SCAN+rVV10 elastic constants in VASP, 6 runs (128 to 130 atoms): 1,394 to 1,914 s each on 16 vCPUs (AMD EPYC, Intel Xeon).", "HSE06 levels in VASP, 4 runs (128 to 130 atoms): 100 to 210 s each on 16 vCPUs (AMD EPYC, Intel Xeon).", "r²SCAN optical spectrum in VASP, 4 runs (128 to 130 atoms): 522 to 1,181 s each on 16 vCPUs (AMD EPYC, Intel Xeon).", "r²SCAN response to a field in VASP, with no result, 2 runs: 70 to 91 s each on 16 vCPUs (AMD EPYC, Intel Xeon)."]}